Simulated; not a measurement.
{"formula": "Mg14ZnSb", "space_group": "Amm2", "property": "Bader charges", "method": {"name": "r²SCAN, with Bader's analysis of the density", "program": "our DFT code", "known_error": "In our tests on over 100 crystals, our DFT code's and VASP's mean charges of an element differed by 0.01 e in the median, and by about 0.3 e at most, in perchlorates, where our DFT code's match a calculation with all the electrons."}, "notes": ["Sites are numbered by element in the order of the structure's list, and are given only where an element's atoms differ by 0.05 e or more.", "A Bader charge is not an oxidation state: in a salt it's usually smaller, and in an alloy it also counts how the atoms share the space.", "Our own script averages the atoms' charges, and gives any maximum of the density on a bond between two like atoms of a non-metal or metalloid to those atoms.", "Electrons between the atoms, as in an electride, count as an atom's unless the density has a maximum there.", "The values leave out spin–orbit coupling."], "caution": "The crystal's structure or ground state is in some doubt; see the notes after the results.", "values": {"mean_charges_e": {"Mg": 0.71, "Zn": -2.71, "Sb": -2.48}, "charges_of_unlike_sites_e": {"Mg1": 0.57, "Mg2": 0.53, "Mg3": 0.49, "Mg4": 0.9, "Mg5": 0.08, "Mg6": 1.17, "Mg7": 0.89}, "mean_basin_volumes_Å3": {"Mg": 15.3, "Zn": 44.8, "Sb": 47.5}, "electrons_outside_the_atoms_per_formula_unit": 4.77}, "structure": {"cell": {"a": 10.167, "b": 6.425, "c": 10.82}, "sites": [["Mg", "2a", 0, 0, 0], ["Mg", "2a", 0, 0, 0.4994], ["Mg", "4c", 0.2477, 0, 0.6716], ["Mg", "4c", 0.2535, 0, 0.17], ["Mg", "4d", 0, 0.2496, 0.2521], ["Mg", "4e", 0.5, 0.25, 0.7478], ["Mg", "8f", 0.2588, 0.2439, 0.9218], ["Zn", "2b", 0.5, 0, 0.0064], ["Sb", "2b", 0.5, 0, 0.5023]], "relaxed_in": "r²SCAN", "starting_structure": "a calculated one from the Alexandria database"}, "ground_state": {"method": "r²SCAN", "program": "our DFT code", "energy_above_hull_meV_per_atom": 75, "magnetic_order": "none"}, "notes_on_the_results": {"notes": ["The density has maxima away from the nuclei, whose 4.77 electrons per formula unit belong to no atom.", "The basins leave out 13% of the cell, where the density is under 0.001 electrons per bohr³ or belongs to no atom.", "The remaining notes are on the crystal's structure and ground state.", "Another structure of this formula, one from the Materials Project in space group P-6m2, lies 8 meV per atom below the crystal."]}, "run_times": {"this_property": ["Our DFT code, r²SCAN single point with Bader charges (16 atoms, 640 k-points): 57 s on 16 vCPUs (Intel Xeon)."]}}